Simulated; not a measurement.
{"material": "rutile TiO₂, as a (111) film strained 50% of the way to the lattice of SnO₂", "wanted": "its permittivity, soft modes and gap, as a capacitor's dielectric", "series": ["rutile TiO₂, as a (hkl) film strained 50% of the way to the lattice of SnO₂: the film's plane changes", "rutile TiO₂, as a (111) film strained 50% of the way to the lattice of an electrode: the electrode changes", "rutile TiO₂, as a (111) film strained towards the lattice of SnO₂: the share of the misfit changes"], "method": "Plane-wave PAW DFT in VASP 6.6.1 (a patched build, r10), at 0 K and without spin, in a neutral periodic cell, Ti₈O₁₆. It has a cutoff of 600 eV, mostly the GW potentials, a correction for Pulay stress, and 16 k-points, moved a quarter of a step off Γ. The learned potential PET-MAD searched for distortions from 33 shaken starts, and PBEsol relaxed its lowest 2 minima and went on from the lowest. As that was polar, PBEsol also relaxed three starts with rutile's vibration at (½, ½, ¼) in place of the polar shift, of which none ended clearly lower. Since a modulated form came close, r²SCAN+rVV10 and the LDA relaxed it too, and it ended no more than 0.2 meV per formula unit lower. Each functional relaxed the atoms and the lattice itself, and went on downhill wherever a vibration at Γ was unstable, alone or with a strain, whose stiffness was taken from the learned potential. So only distortions with this cell's period were tried. The film is a bulk cell with no surfaces, which can stretch and shear out of its plane. Its strain is counted from the stress-free cell's lattice in the same functional, made tetragonal at its own volume, and is positive in tension. The electrode gives only its lattice, which is relaxed in that functional without spin. The misfit is between the two crystals' lattices, each averaged to its ideal phase's symmetry. Force constants are by central differences: along all 69 directions in PBEsol, and along the soft and polar ones (14 in r²SCAN+rVV10 and 14 in the LDA) in the others, with PBEsol's between the rest. Optical permittivities and Born charges are by perturbation theory, which VASP doesn't have for meta-GGAs. So each permittivity that is labelled r²SCAN+rVV10 has that functional's structure and forces, but PBEsol's optical part and Born charges on that structure. For fields of 1 MV/cm, the atoms are relaxed at fixed strain under the field's forces on their zero-field Born charges, with the symmetry that the field leaves. Gaps are on a finer mesh through Γ. A hybrid's is for the r²SCAN+rVV10 structure, as PBEsol's gap there plus the hybrid's change from it on a coarse mesh. The dielectric-dependent hybrid is PBE0 with its share of exact exchange set to 1 over PBEsol's mean optical permittivity there.", "definitions": "Permittivities are relative and at fixed strain, for one domain with classical ions at 0 K, and have no part from moving walls, hopping defects or carriers. a, b and c are the conventional axes of the ideal rutile structure, as this cell deforms them. Where it shears them, values along a, b and c are along the three perpendicular directions that lie nearest to them. A mean is a third of the trace. A numerical range is for every force constant being 0.1 eV/Å² stiffer or softer, and a permittivity is given as over a value where a direction that carries a dipole is too flat to resolve. The permittivity between two fields is the change in electric displacement over the change in field, each applied to the relaxed cell. An axis's soft mode is the lowest transverse vibration that gives at least a tenth of the ions' permittivity along it, or else the one that gives most. Where several give about a tenth, a slight change in the forces can change which that is. Even with no strain, a film's plane can split equal vibrations, and so their share. A negative frequency is an imaginary one. A polar distortion is one that allows a polarisation which the ions on their ideal sites wouldn't, and may be only a dopant's off-centring. Shifts are from the nearest ideal sites, less the anions' mean shift. Their polarisation has no part from the electrons, and includes that of the atoms that move around a dopant or vacancy, which isn't ferroelectricity. Space groups hold within 0.012 Å, and coordinations are Hoppe's effective ones. A cell's framework is the bonds of the cations on Ti's sites, up to 1.3 times each one's mean length. The cell counts as its phase while it keeps most of the ideal framework's bonds, gains few others, and keeps roughly its shape, so it may be tilted, distorted, or rebuilt around a dopant.", "known_errors": ["Against measurements, where the first method is judged by marks that were set beforehand. In these checks alone, a cell with any polar distortion counts as having a 1/ε of 0, since none of the measured crystals is ferroelectric.", "1/ε of rutile, anatase, SnO₂ and GeO₂ at room temperature, in r²SCAN+rVV10, PBEsol and the LDA: 7 values are off by a mean 27%, 31% and 21%, or with signs −23%, −31% and −19% (mark 20%). That misses.", "1/ε of rutile, titanates and BaZrO₃ under 50 K, in r²SCAN+rVV10, PBEsol and the LDA: 6 values are off by a mean 32%, 49% and 31%, or with signs −27%, −49% and −2.7% (mark 20%). That misses.", "1/ε between undoped oxides or their axes, in r²SCAN+rVV10, PBEsol and the LDA: 20 changes are off by 23%, 24% and 26% of their mean size (mark 50%); the sign is right in 20, 20 and 20 of 20 (mark 80%). That passes. Scored again afterwards, with each polar cell's own permittivity: 20 changes are off by 24%, 26% and 26% of their mean size; the sign is right in 20, 19 and 20 of 20.", "Anatase's soft mode under strain, with no measurement on strained rutile, in r²SCAN+rVV10, PBEsol and the LDA: 3 changes are off by 113%, 121% and 62% of their mean size (mark 50%); the sign is right in 3, 3 and 3 of 3 (mark 100%). That misses.", "SrTiO₃'s permittivity between ±1 MV/cm at room temperature, from a fit that is probably extrapolated, and which of two directions in rutile a field lowers more, in r²SCAN+rVV10, PBEsol and the LDA: 1 value is off by 39%, 54% and 17%, or with signs 39%, 54% and 17% (mark 30%); the sign is right in 1, 1 and 1 of 1 (mark 100%). That misses.", "Undoped oxides' soft modes at room temperature, in r²SCAN+rVV10, PBEsol and the LDA: 11 values are off by a mean 17%, 27% and 15%, or with signs −14%, −27% and −9% (mark 15%). That misses.", "Lattice constants from rutile to RuO₂, IrO₂ and SnO₂, in r²SCAN+rVV10, PBEsol and the LDA: 6 changes are off by 10%, 17% and 16% of their mean size (mark 20%); the sign is right in 6, 6 and 6 of 6 (mark 100%). That passes.", "Undoped oxides' lattice constants at room temperature, in r²SCAN+rVV10, PBEsol and the LDA: 12 values are off by a mean 0.2%, 0.3% and 1.2%, or with signs −0.2%, −0.3% and −1.2% (mark 0.5%). That passes.", "Undoped oxides' optical permittivity, which for the first method is PBEsol's on its structure, in r²SCAN+rVV10, PBEsol and the LDA: 7 values are off by a mean 15%, 16% and 15%, or with signs 15%, 16% and 15% (mark 10%). That misses.", "Undoped oxides' gaps, mostly optical ones, in HSE06, the dielectric-dependent hybrid, r²SCAN+rVV10, PBEsol and the LDA: 18 values are off by a mean 8%, 6%, 29%, 42% and 40%, or with signs −2.6%, 3.0%, −29%, −42% and −40% (mark 10%); 11 changes are off by 38%, 20%, 38%, 48% and 43% of their mean size (mark 50%); the sign is right in 10, 11, 10, 9 and 10 of 11 (mark 80%). That passes.", "Undoped rutile TiO₂ is much too soft here. Its permittivity in r²SCAN+rVV10 is about 270 along a and 440 along c, against a measured 90 and 167 at room temperature, and 115 and 251 at 4 K (Samara and Peercy). So it probably turns polar too readily with strain or dopants. In PBEsol even the stress-free crystal distorts, by its vibration at (½, ½, ¼), which the real one doesn't.", "A ferroelectric cell's permittivity is that of one frozen domain. So a dopant or strain that makes it more polar can lower it here, and yet raise it at room temperature, by bringing the Curie point nearer. No such permittivity has a check against measurements.", "A finer k-mesh moved a soft mode's force constant by up to 0.1 eV/Å² in rutile, anatase and SrTiO₃, which is about 3% of a permittivity of 100, and 30% of one of 1,000. Equivalent axes can differ by as much. Four cases were repeated whole on finer meshes, which moved their gaps by under 1%.", "In the first 63 repeats in Quantum ESPRESSO, with other potentials, PBEsol's 1/ε differed by a median 3%. Soft crystals differed more: KTaO₃'s permittivity was about 330 here and 2,500 there, and BaO's 109 and 75.", "The learned potential slightly favours polar forms. Of the first 135 cells that were searched again from another seed, two ended lower, by 1 and 4 meV per formula unit. "], "doubts": ["Some of these results are doubtful; see the notes after them."], "static_permittivity_normal_to_the_film": {"r²SCAN+rVV10": 268, "PBEsol": 405, "LDA": 318}, "static_permittivity_along_a_b_c": {"r²SCAN+rVV10": [154, 154, 374], "PBEsol": [134, 134, 488], "LDA": [155, 155, 463]}, "mean_static_permittivity": {"r²SCAN+rVV10": 228, "PBEsol": 252, "LDA": 258}, "principal_static_permittivities": {"r²SCAN+rVV10": [121, 187, 375], "PBEsol": [81.9, 165, 510], "LDA": [125, 186, 463]}, "optical_permittivity_along_a_b_c": {"PBEsol on the r²SCAN+rVV10 structure": [6.98, 6.98, 8.62], "PBEsol": [6.8, 6.8, 8.41], "LDA": [7.09, 7.09, 8.71]}, "normal to the film": {"static_permittivity's_numerical_range": {"r²SCAN+rVV10": [246, 298], "PBEsol": [349, 495], "LDA": [284, 370]}, "permittivity_between_fields_of_±1_MV_per_cm": {"r²SCAN+rVV10": 246, "PBEsol": 283, "LDA": 246}, "polarisation_gained_in_each_field_uC_per_cm2": {"r²SCAN+rVV10": [18.04, 25.29], "PBEsol": [21.53, 28.34], "LDA": [21.33, 22.12]}, "energy_stored_in_each_field_J_per_cm3": {"r²SCAN+rVV10": [8.18, 11.69], "PBEsol": [9.0, 9.78], "LDA": [9.69, 8.65]}}, "soft_mode_along_a_b_c_per_cm": {"r²SCAN+rVV10": [94, 94, 73], "PBEsol": [67, 67, 62], "LDA": [97, 97, 62]}, "its_share_of_the_ions'_permittivity": {"r²SCAN+rVV10": [0.22, 0.22, 0.58], "PBEsol": [0.15, 0.15, 0.77], "LDA": [0.19, 0.19, 0.59]}, "the_cell's_lowest_and_highest_optical_vibration_per_cm": {"PBEsol": [31, 774]}, "gap_eV": {"r²SCAN+rVV10": 2.33, "PBEsol": 2.05, "LDA": 1.95, "HSE06": 3.51, "dielectric-dependent hybrid": 3.18}, "dielectric-dependent_hybrid's_share_of_exact_exchange": 0.133, "space_group": {"r²SCAN+rVV10": "Cc, with a polar distortion", "PBEsol": "Cc, with a polar distortion", "LDA": "Cc, with a polar distortion"}, "a_b_c_A": {"r²SCAN+rVV10": [4.656, 4.656, 2.956], "PBEsol": [4.672, 4.672, 2.945], "LDA": [4.628, 4.628, 2.923]}, "angles_deg": {"r²SCAN+rVV10": [91.7, 91.7, 90.2], "PBEsol": [91.8, 91.8, 90.2], "LDA": [91.9, 91.9, 90.3]}, "volume_per_formula_unit_A3": {"r²SCAN+rVV10": 32.01, "PBEsol": 32.11, "LDA": 31.26}, "mean_polar_shift_of_Ti_along_a_b_c_A": {"r²SCAN+rVV10": [0.041, 0.041, -0.048], "PBEsol": [0.051, 0.051, -0.072], "LDA": [0.035, 0.035, -0.052]}, "polarisation_of_the_ions'_shifts_by_formal_charges_uC_per_cm2": {"r²SCAN+rVV10": 14.9, "PBEsol": 20.4, "LDA": 14.7}, "as_a_film": {"normal_along_a_b_c": [0.47, 0.47, 0.74], "electrode's_a_c_A": {"r²SCAN+rVV10": [4.747, 3.201], "PBEsol": [4.769, 3.211], "LDA": [4.724, 3.192]}, "strain_of_a_c_that_sets_the_plane_percent": {"r²SCAN+rVV10": [1.78, 4.24], "PBEsol": [1.91, 4.63], "LDA": [1.9, 4.67]}, "mean_stress_in_the_plane_GPa": {"r²SCAN+rVV10": 8.0, "PBEsol": 7.4, "LDA": 8.9}, "energy_over_the_stress-free_cell_meV_per_formula_unit": {"r²SCAN+rVV10": 42.1, "PBEsol": 42.1, "LDA": 49.4}}, "what_explains_them_in_r²SCAN+rVV10": {"by_element": {"Ti": {"mean_bond_A": 1.959, "shortest_bond_A": 1.871, "coordination": 5.7, "largest_shift_A": 0.13, "mean_PBEsol_born_charge_along_a_b_c_e": [5.87, 5.87, 7.47]}, "O": {"largest_shift_A": 0.03, "mean_PBEsol_born_charge_along_a_b_c_e": [-2.94, -2.94, -3.73]}}, "framework's_bonds": {"ideal": 48, "lost": 0, "new": 0}, "valence_edge": {"over_the_mean_potential_at_the_oxygen_cores_eV": 122.73, "elements'_shares": {"O": 0.96}}, "conduction_edge": {"over_the_mean_potential_at_the_oxygen_cores_eV": 125.06, "elements'_shares": {"Ti": 0.94, "O": 0.06}}}, "changes": {"from": "rutile TiO₂, as a (111) film at 0% biaxial strain", "1000 over the static permittivity normal to the film": {"r²SCAN+rVV10": 0.9, "PBEsol": 0.8, "LDA": -0.6, "methods_agree_on_the_sign": "no"}, "1000 over the mean static permittivity": {"r²SCAN+rVV10": 1.3, "PBEsol": 1.9, "LDA": -0.2, "methods_agree_on_the_sign": "too close to tell"}, "the permittivity between fields of ±1 MV/cm normal to the film": {"r²SCAN+rVV10": -8.0, "PBEsol": -52.0, "LDA": 26.0, "methods_agree_on_the_sign": "no"}, "the gap, in eV": {"r²SCAN+rVV10": 0.12, "PBEsol": 0.18, "LDA": 0.11, "HSE06": 0.11, "dielectric-dependent hybrid": 0.18, "methods_agree_on_the_sign": "yes"}}, "r²SCAN+rVV10_structure": {"cell_A": [[4.642, 4.642, -0.239], [4.665, -4.665, 0.0], [-4.631, 0.035, -5.793]], "fractional_positions": {"Ti": "0.3833 0.8947 0.7579; 0.1334 0.6402 0.2579; 0.8833 0.3633 0.7579; 0.2580 0.2674 0.5025; 0.6334 0.1177 0.2579; 0.0087 0.9992 0.0028; 0.7580 0.7351 0.5025; 0.5087 0.5036 0.0028", "O": "0.3722 0.1801 0.7481; 0.3720 0.5689 0.7487; 0.0518 0.7500 0.4999; 0.4380 0.7475 0.4935; 0.1222 0.3178 0.2482; 0.1210 0.9282 0.2468; 0.1879 0.4950 0.9936; 0.8722 0.0681 0.7481; 0.8720 0.6798 0.7487; 0.5518 0.2499 0.4999; 0.9380 0.2460 0.4935; 0.6222 0.4305 0.2482; 0.3016 0.9999 0.0000; 0.6879 0.9987 0.9936; 0.6210 0.8186 0.2468; 0.8016 0.5001 0.0000"}}, "notes_on_the_results": {"doubts": ["In r²SCAN+rVV10, PBEsol and the LDA the cell is polar, so its permittivity may be a frozen ferroelectric's, and far from that at room temperature."]}, "run_times": ["a search with the learned potential PET-MAD, 3 runs (12 to 24 atoms): 35 to 98 s each on 16 vCPUs (AMD EPYC).", "PBEsol relaxation in VASP, 13 runs (12 to 24 atoms): 206 to 1,240 s each on 16 vCPUs (AMD EPYC, Intel Xeon).", "PBEsol forces on displaced atoms in VASP, 15 runs (24 atoms): 512 to 931 s each on 16 vCPUs (AMD EPYC, Intel Xeon).", "r²SCAN+rVV10 relaxation in VASP, 8 runs (12 to 24 atoms): 689 to 1,492 s each on 16 vCPUs (AMD EPYC, Intel Xeon).", "PBEsol permittivity and Born charges by perturbation theory in VASP, 3 runs (24 atoms): 1,088 to 1,226 s each on 16 vCPUs (AMD EPYC).", "r²SCAN+rVV10 forces on displaced atoms in VASP, 8 runs (24 atoms): 439 to 979 s each on 16 vCPUs (AMD EPYC, Intel Xeon).", "r²SCAN+rVV10 relaxation under constant forces in VASP, 8 runs (24 atoms): 986 to 2,080 s each on 16 vCPUs (AMD EPYC, Intel Xeon).", "r²SCAN+rVV10 levels on a fine mesh in VASP (24 atoms): 463 s on 16 vCPUs (AMD EPYC).", "PBEsol relaxation under constant forces in VASP, 2 runs (24 atoms): 723 to 1,188 s each on 16 vCPUs (AMD EPYC).", "PBEsol levels on a fine mesh in VASP, 3 runs (24 atoms): 204 to 295 s each on 16 vCPUs (AMD EPYC).", "LDA relaxation in VASP, 4 runs (12 to 24 atoms): 297 to 877 s each on 16 vCPUs (AMD EPYC, Intel Xeon).", "LDA forces on displaced atoms in VASP, 4 runs (24 atoms): 128 to 524 s each on 16 vCPUs (AMD EPYC, Intel Xeon).", "LDA permittivity and Born charges by perturbation theory in VASP (24 atoms): 1,272 s on 16 vCPUs (AMD EPYC).", "LDA relaxation under constant forces in VASP, 2 runs (24 atoms): 574 to 771 s each on 16 vCPUs (AMD EPYC, Intel Xeon).", "LDA levels on a fine mesh in VASP (24 atoms): 164 s on 16 vCPUs (AMD EPYC).", "HSE06 single point in VASP, 2 runs (24 atoms): 667 to 735 s each on 32 vCPUs (AMD EPYC, Intel Xeon).", "dielectric-dependent hybrid single point in VASP (24 atoms): 363 s on 32 vCPUs (AMD EPYC)."]}